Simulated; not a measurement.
{"formula": "Ag3SbSe3", "space_group": "P2_1/c", "property": "refractive index and optical absorption", "method": {"name": "r²SCAN by independent particles, moved to HSE06's gap, without excitons, local fields, phonons or spin–orbit coupling", "program": "dft", "known_error": "In our tests on 54 crystals with direct gaps over 1.2 eV, it missed the refractive index measured below the gap by 3% on average, while Abbe numbers were about a quarter too high, and absorption near the edge was often only half the measured."}, "notes": ["Local fields, which are strong in a molecule or a molecular ion, would lower the index most along its bonds, and can halve the birefringence. If p, d or f levels of Sb form a band edge, spin–orbit coupling mixes them, which can brighten a weak or forbidden transition, though not one that parity forbids, and can shrink the spread between polarisations.", "The onsets share the error of HSE06's gap. In our tests on 80 compounds of Cu or Ag, HSE06 missed the measured gap by 0.35 eV on average, and was usually too narrow.", "Coordinates of k are in the reciprocal axes of the conventional cell.", "The remaining notes are on the crystal's structure and ground state.", "r²SCAN puts Cu's and Ag's filled d levels too high, so such a compound's gap is typically 0.6 to 1.1 eV too narrow, and can close."], "caution": "Some of these results are doubtful; see the notes after them.", "values": {"refractive_index_at_long_wavelengths": 3.08, "electronic_permittivity": 9.47, "refractive_index_at_589_nm": 3.91, "refractive_index_at_589_nm_by_polarisation": {"at 15° from c": 3.77, "at 11° from a": 3.9, "along b": 4.05}, "birefringence_at_long_wavelengths": 0.097, "birefringence_at_589_nm": 0.281, "abbe_number": null, "onset_of_direct_absorption_at_1_per_μm_eV": 2.04, "onset_above_band_gap_eV": 0.27, "onset_of_direct_absorption_at_10_per_μm_eV": 2.25, "direct_absorption_at_589_nm_per_μm": 2.5, "efficiency_of_an_ideal_solar_cell_0.5_μm_thick_by_direct_absorption_percent": 19.3}, "structure": {"cell": {"a": 7.09, "b": 16.669, "c": 6.519, "beta": 116.44}, "sites": [["Ag", "4e", 0.0325, 0.2401, 0.2999], ["Ag", "4e", 0.0862, 0.6101, 0.5432], ["Ag", "4e", 0.4054, 0.1883, 0.1952], ["Sb", "4e", 0.2984, 0.0521, 0.6734], ["Se", "4e", 0.0515, 0.6363, 0.9592], ["Se", "4e", 0.2726, 0.0511, 0.2589], ["Se", "4e", 0.4539, 0.6716, 0.6299]], "relaxed_in": "r²SCAN", "starting_structure": "a guess, made by putting other elements into another crystal's structure, and relaxing or resizing it with learned potentials"}, "ground_state": {"method": "r²SCAN", "program": "dft", "energy_above_hull_meV_per_atom": 0, "magnetic_order": "none"}, "notes_on_the_results": {"notes": ["Every transition is moved up by 0.48 eV, which makes the least direct gap 1.92 eV, as in HSE06. The band gap in HSE06 is 1.77 eV, and without phonons nothing is absorbed between the two.", "The transition across r²SCAN's least direct gap, at a point near k = (0.09, 0, −0.13), is weak: its Kane energy 2|p|²/m is 0.12 eV, as a mean over polarisations. The first transition at that point whose mean Kane energy is 1 eV or more lies 1.05 eV higher.", "Some polarisation reaches 1 per μm at 1.98 eV, and at 2.09 eV all of them do, a spread of 0.11 eV. The first polarisation lies at 12° from c and the last along b, 90° apart.", "Up to 9 eV, the mean ε₂, smoothed by 0.1 eV, has a peak of 13 at 3.2 eV.", "Light of 589 nm lies above the direct gap, so the index there is the real part of a complex one, which we haven't tested and which can change fast with the wavelength. The mean index rises by 0.5838 from 656 to 486 nm, for an Abbe number of 5.0, which doesn't count, since the crystal absorbs at or near those wavelengths.", "Sunlight (AM1.5G) offers 20.4 mA/cm² above the band gap of 1.77 eV, of which a film 500 nm thick on a mirror, with no reflection at its front, absorbs 14.3 by direct transitions. With only the radiative loss of a perfect absorber with that gap, a film's efficiency would be 19.3%.", "The remaining notes are on the crystal's structure and ground state.", "Learned potentials relaxed some other structures of this formula and put them higher, and DFT didn't calculate them, so one may still be lower."]}, "run_times": {"this_property": ["HSE06 single point with band energies (28 atoms, 16 k-points, bands at 11 k-points): 97 s on 32 vCPUs (Intel Xeon).", "r²SCAN single point with independent-particle optics (28 atoms, 24 k-points, 12-point k-mesh for the optics, 366 bands, k·p interpolation between the k-points): 7.4 min on 4 vCPUs (Intel Xeon).", "r²SCAN single point with independent-particle optics (28 atoms, 24 k-points, 1 k-point for the optics, 42 empty bands): 38 s on 16 vCPUs (Intel Xeon).", "Together these used 92 vCPU-minutes."]}}